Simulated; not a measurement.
{"formula": "La2Au3Ga4Al", "space_group": "P-4m2", "property": "surface energy and work function", "of": {"face": "(0 0 1)", "terminations": ["half a plane of La, with Au at 1.29 Å beneath it as cut", "half a plane of La, with Ga at 1.25 Å beneath it as cut"]}, "method": {"name": "r²SCAN on a slab", "program": "dft", "known_error": "In our r²SCAN tests, work functions were 0.2 eV too low on average and up to 0.7 (37 faces of 16 crystals), and five elements' mean surface energies within 21% of measurement; compounds' are untested."}, "notes": ["The surface stress is rough: in our test on one face of a metal, it went from 0.8 to 1.9 N/m with the mesh and the thickness.", "The cut leaves half of one plane on each side, and a face that ends in a whole plane can have very different values.", "The cut breaks 21.2 La–Ga (3.32 to 3.48 Å), 15.9 La–Au (3.33 to 3.50 Å), 5.3 Au–Ga (2.53 Å) and 5.3 La–Al (3.50 Å) bonds per nm², for the two new faces together.", "The slab's two sides differ, so its energy and stress are their means, and any pair of numbers is in the order of the terminations.", "The slab is bare and stoichiometric. A learned potential (PET-OMat) chose its cut and starting positions, from which r²SCAN relaxed it, with its middle held. A reconstruction may have been missed, and no other thickness was tried.", "The values leave out spin–orbit coupling."], "values": {"mean_surface_energy_J_per_m2": 1.42, "work_function_eV": [2.2, 2.53], "mean_tensile_surface_stress_averaged_over_directions_N_per_m": 0.4, "outer_atoms_move_out_from_slab_middle_A": [{"La": -0.43}, {"La": -0.41}]}, "structure": {"cell": {"a": 4.349, "c": 10.907}, "sites": [["La", "2g", 0, 0.5, 0.2512], ["Au", "1a", 0, 0, 0], ["Au", "2g", 0, 0.5, 0.6309], ["Ga", "1c", 0.5, 0.5, 0.5], ["Ga", "1d", 0, 0, 0.5], ["Ga", "2g", 0, 0.5, 0.8631], ["Al", "1b", 0.5, 0.5, 0]], "relaxed_in": "r²SCAN", "starting_structure": "a calculated one from the Alexandria database", "slab": {"atoms": 20, "thickness_A": 10.9, "surface_cell": {"a": 6.15, "b": 6.15, "gamma": 90.0}}}, "ground_state": {"method": "r²SCAN", "program": "dft", "energy_above_hull_meV_per_atom": 20, "magnetic_order": "none"}, "notes_on_the_results": {"notes": ["Another cut of this face gives 1.37 J/m², as the mean of its two sides."]}, "run_times": {"this_property": ["The learned potential PET-OMat, first guess at the structure, which DFT may not use (10 atoms): 10 s on 4 vCPUs (AMD EPYC).", "The learned potential PET-OMat, screening and relaxations of candidate slabs, 3 runs (at most 112 atoms): from 30 s (1 face) to 4.0 min (13 faces) on 16 vCPUs, summing to 5.3 min.", "r²SCAN relaxation in a fixed cell, 4 runs (cell with vacuum): from 22 s (10 atoms, 81 k-points, 4 steps) to 2.9 min (40 atoms, 18 k-points, 6 steps) on 16 vCPUs, summing to 4.8 min.", "r²SCAN single point, 7 runs: from 20 s (10 atoms, 1,014 k-points) to 2.5 min (10 atoms, 1,125 k-points) on 16 vCPUs (Intel Xeon), summing to 8.1 min.", "r²SCAN single point (10 atoms, 169 k-points, cell with vacuum): 36 s on 4 vCPUs (Intel Xeon).", "Together these used 4.9 vCPU-hours.", "These runs were for 4 cuts of its faces together."]}}